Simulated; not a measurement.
{"formula": "PbMgMnCl6", "space_group": "P-31c", "property": "magnetocrystalline anisotropy and orbital moments", "method": {"name": "r²SCAN with spin–orbit coupling, in the projected form, by second variation", "program": "dft", "known_error": "On insulators with first-row d³ or high-spin d⁵ ions in our tests, it missed the measured anisotropy by up to 0.35 meV per magnetic atom. On eight of those in the DFT code, second variation missed by up to 0.13 meV, which was half of that crystal's measured value, and gave the wrong sign for one with a tiny anisotropy. r²SCAN has no unique form for spins that can tilt. On 60 random magnets with small cells, in the DFT code but with older PAW data and coarser k-meshes, the spin–orbit part in its multicollinear form, which we trust less, differed from the projected form's by a median of 21%, and had the other sign for 6. In the projected form, second variation came within 10% of self-consistent runs for 56 of the 58 of those that had both."}, "notes": ["Spin–orbit coupling is added to the collinear state by second variation. In r²SCAN the spin moments within atomic spheres are Mn ±4.45 μB. This calculation leaves out the U, so its moments and gap differ from the ground state's. Without spin–orbit coupling, and on a rough k-mesh, the gap is about 3.6 eV.", "With so heavy an element, second variation can be a third off a self-consistent result.", "The anisotropy is for 0 K, and includes the dipolar energy. We haven't tested the orbital moments against measurements.", "The remaining notes are on the crystal's structure and ground state.", "In our tests on five chlorides and bromides, the gap in r²SCAN with a U was up to 1.5 eV too narrow.", "With spin–orbit coupling a gap in r²SCAN+U+rVV10 is usually too narrow, so it needn't be nearer the real one than the gap without.", "r²SCAN+U+rVV10 can choose the wrong magnetic order, or give one to a crystal that really has none."], "caution": "Some of these results are doubtful; see the notes after them.", "structure": {"cell": {"a": 6.505, "c": 12.313}, "sites": [["Pb", "2b", 0, 0, 0], ["Mg", "2c", "1/3", "2/3", 0.25], ["Mn", "2d", "2/3", "1/3", 0.25], ["Cl", "12i", 0.0039, 0.3666, 0.1345]], "relaxed_in": "r²SCAN+U+rVV10 (U = 1.7 eV on Mn)", "starting_structure": "a calculated one from the Alexandria database"}, "values": {"anisotropy_constant_MJ_per_m3": -0.057, "anisotropy_energy_meV_per_magnetic_atom": -0.08, "easy_plane_at_right_angles_to": "c", "direction_is_clear_of_the_known_error": false, "orbital_moments_μB": {"spins along c": {"Mn": 0.005}, "spins along [1 −1 0]": {"Mn": 0.005}}}, "ground_state": {"method": "r²SCAN+U+rVV10", "program": "dft", "energy_above_hull_meV_per_atom": 21, "magnetic_order": "antiferromagnetic"}, "notes_on_the_results": {"notes": ["In the calculated order, spins are parallel out to 6.50 Å, and opposed in all of the Mn–Mn pairs at 7.21 Å and in all at 9.71 Å. The real crystal's pattern can be another.", "The spins come out lying in the plane at right angles to c. Along c they cost 0.080 meV per magnetic atom more, so K = −0.057 MJ/m³. In our tests on insulators semilocal functionals have missed by as much as this K, so which direction is easiest is in some doubt.", "In meV per magnetic atom, the energy along [1 −1 0] less that along c is made of −0.041 from spin–orbit coupling in second variation and −0.039 from the dipolar fields between the atoms (without a sample's shape). Half the change in each element's spin–orbit energy is Pb −0.031, Mg +0.000, Mn −0.016, Cl +0.002. That splits what two elements cause together equally between them, and would add up to the first part if second order were exact.", "Orbital moments are means over a site's atoms, projected on orthogonalised (Löwdin) atomic orbitals, in second variation, and positive where parallel to the atom's spin.", "The dipolar part is summed over the spin density of the run without spin–orbit coupling. It leaves out each atom's field on itself, taking an atom to be all the points that lie nearest to it. With touching spheres as the atoms, it would be −0.038 meV per magnetic atom, in place of −0.039.", "In its projected form, r²SCAN sees the spin density only along the direction that is being tested, so a tilt of the spins away from that direction has no exchange field.", "The finest k-mesh has 256 points, with a smearing of 0.05 eV. The directions are compared by their free energies at that smearing. The PAW data and the cutoff, of 528 eV, are the defaults of the DFT code."]}, "run_times": {"this_property": ["r²SCAN single point (18 atoms, 32 k-points, spin-polarised): 44 s on 4 vCPUs (Intel Xeon).", "NumPy and SciPy, dipolar sum over the spin density: 39 s on 4 vCPUs (Intel Xeon).", "r²SCAN single point with force-theorem magnetic anisotropy, continued from the converged state, 2 runs (18 atoms, 32 k-points, spin-polarised): 1.8 min and 5.0 min (256-point k-mesh for the non-self-consistent bands) on 4 vCPUs (Intel Xeon).", "Together these used 33 vCPU-minutes."]}}